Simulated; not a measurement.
{"formula": "VCrAl", "space_group": "P3m1", "property": "relaxed structure and formation energy", "method": {"name": "r²SCAN", "program": "dft", "known_error": "On magnetic metals in our tests, it missed measured formation enthalpies by 0.08 eV per atom and volumes by 2% on average. Its competing phases and elements may have used any of our builds. Put on one zero, their energies agreed within 0.13 meV per atom in nine of ten, but about one magnetic run in fifty ended in another state."}, "notes": ["A learned potential took the relaxation's first steps, and DFT finished it. No distortion of lower symmetry was looked for, except any that an order of spins or orbitals brings, so the crystal may be unstable against one.", "In our tests the cohesive energies of 22 transition metals missed by 0.4 eV per atom on average, and a compound carries its elements' errors in proportion.", "The states at the Fermi level are averaged over about 0.1 eV.", "The formation energy is relative to bcc V, antiferromagnetic bcc Cr and fcc Al.", "r²SCAN puts the magnetic metals Cr, Fe and Co too low in energy beside many of their compounds, so one that has been made can seem unstable, most of all where that element is among its competing phases. In our tests, the formation energies of CoSb, Co₂P, Zr₂Co, HfCo₂, FeGe, FeSi and Cr₃Si lay about 0.1 to 0.2 eV per atom above measured ones, but those of Pt's alloys with Cr or Fe (CrPt₃, FePt, FePt₃ and Fe₃Pt) lay about as far below.", "r²SCAN can give a metal moments that are too large, or that the real one lacks, and can choose the wrong order."], "structure": {"cell": {"a": 4.248, "c": 2.627}, "sites": [["V", "1a", 0, 0, 0], ["Cr", "1b", "1/3", "2/3", 0.2475], ["Al", "1c", "2/3", "1/3", 0.6141]], "relaxed_in": "r²SCAN", "before_relaxation": {"source": "a calculated one from the Alexandria database", "space_group": "P3m1", "cell": {"a": 4.198, "c": 2.591}, "sites": [["V", "1a", 0, 0, 0], ["Cr", "1b", "1/3", "2/3", 0.2338], ["Al", "1c", "2/3", "1/3", 0.6011]]}}, "values": {"formation_energy_eV_per_atom": -0.173, "energy_above_hull_meV_per_atom": 66, "cohesive_energy_eV_per_atom": 4.09, "band_gap_eV": 0.0, "states_at_fermi_level_per_eV_per_atom": 0.41, "unenhanced_sommerfeld_coefficient_mJ_per_K2_per_mol_of_atoms": 0.97, "density_g_per_cm3": 5.26, "volume_Å3_per_atom": 13.68, "magnetic_order": "antiferromagnetic", "kind_of_order_is_decided_in_this_method": true, "net_moment_μB_per_formula_unit": 0.0, "dimensions_of_bonding": 3, "is_polar": true, "nearest_neighbours_Å": {"V–Cr": 2.54, "Al–Al": 2.63}, "neighbours": {"V": "6 Cr (3 at 2.54 and 3 at 3.15 Å), 2 V at 2.63 Å and 6 Al (3 at 2.65 and 3 at 2.94 Å)", "Cr": "6 V (3 at 2.54 and 3 at 3.15 Å), 2 Cr at 2.63 Å and 6 Al (3 at 2.63 and 3 at 2.96 Å)", "Al": "2 Al at 2.63 Å, 6 Cr (3 at 2.63 and 3 at 2.96 Å) and 6 V (3 at 2.65 and 3 at 2.94 Å)"}, "lowest_mixture_of_other_formulas": [{"formula": "Cr4Al", "space_group": "I4/m", "share_of_atoms": 0.417, "formation_energy_eV_per_atom": -0.113, "structure_is_from": "Alexandria"}, {"formula": "VAl", "space_group": "P2_1/m", "share_of_atoms": 0.417, "formation_energy_eV_per_atom": -0.351, "structure_is_from": "OQMD"}, {"formula": "V3Al", "space_group": "Fm-3m", "share_of_atoms": 0.167, "formation_energy_eV_per_atom": -0.278, "structure_is_from": "our own calculations"}], "energy_above_that_mixture_meV_per_atom": 66}, "notes_on_the_results": {"notes": ["The hull is built from a list of measured and predicted phases of these elements, in the same method. Most of those were relaxed by a learned potential and then loosely by DFT, which in a few left the potential's cell as it was. Where a further search of such a phase's structure and magnetic order ended lower and lowers the hull, that result counts.", "Another structure of this formula, one from OQMD in space group I4mm, lies 43 meV per atom below the crystal. That structure has a formation energy of −0.216 eV per atom and 14.0 Å³ per atom, and is listed with 3 atoms in its primitive cell. On its own mesh of k-points, that structure's gap is 0.3 eV in r²SCAN (a full calculation may find another magnetic order, and a gap that differs by about 1 eV)."]}, "run_times": {"relaxation_and_ground_state": ["The learned potential PET-OMat, first guess at the structure, which DFT may not use (3 atoms): 8 s on 4 vCPUs (Intel Xeon).", "r²SCAN single point, 16 runs: from 9 s (3 atoms, 1,125 k-points, light settings) to 34 s (6 atoms, 1,152 k-points, spin-polarised) on 4 vCPUs (Intel Xeon), summing to 5.3 min.", "r²SCAN single point, 9 runs (spin-polarised, light settings): from 6 s (6 atoms, 750 k-points) to 21 s (6 atoms, 720 k-points) on 16 vCPUs (Intel Xeon), summing to 2.0 min.", "r²SCAN relaxation (3 atoms, 1,125 k-points, spin-polarised, 6 steps): 51 s on 4 vCPUs (Intel Xeon).", "r²SCAN relaxation, 3 runs (spin-polarised): from 8 s (6 atoms, 525 k-points, 7 steps) to 46 s (3 atoms, 6,318 k-points, 5 steps) on 16 vCPUs (Intel Xeon), summing to 65 s.", "r²SCAN single point, 8 runs (3 atoms, spin-polarised, light settings): from 47 s (1,125 k-points) to 75 s (1,440 k-points) on 4 vCPUs (Intel Xeon), summing to 8.0 min.", "r²SCAN single point with band energies (6 atoms, 1,152 k-points, bands at 330 k-points, spin-polarised): 25 s on 16 vCPUs (Intel Xeon).", "Together these used 1.9 vCPU-hours."]}}